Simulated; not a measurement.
{"formula": "La3MnBi5", "space_group": "P6_3/mcm", "property": "orbital make-up of the electronic states", "method": {"name": "r²SCAN+rVV10, with Löwdin's projections of the states", "program": "our DFT code", "known_error": "In our tests on 61 crystals, our DFT code and VASP agreed within 0.05 eV on a centre and 1 point on a share nine times in ten, but another choice of orbitals often changes a share by 10 to 60% of itself, and typically moves a centre by 0.1 eV, or by 0.3 for an early metal's d and 0.7 for a metal's p."}, "notes": ["Our DFT code projects the states on free atoms' orbitals, made orthogonal by Löwdin's method, and our own script averages over energy, so counts and shares are approximate.", "A shell's centre is the mean energy of the middle 80% of its filled states, over all its element's atoms, and its marks are the means around their 10% and 90% points. Its count includes its share of the bonds, so a formally empty shell has one too.", "Energies are from the Fermi level, and states are counted down to −12 eV, or −17 for La 5d, Bi 6s and Bi 6p. A shell may have gaps between its marks, so its centre is a mean and needn't be a level. Weight in a distant band can pull a mark far out, and the centre too.", "Densities of states are of both spins, and are converged to about 5%, except beside narrow peaks and in dips. Those at the Fermi level are averaged over about 0.1 eV, so beside a steep edge they take in its tail.", "The rest of the states lies in shells that aren't named, such as most elements' outer s, or in no orbital, as between the atoms. Most metals' empty p shells aren't projected on, so their neighbours' counts and shares take in part of that weight.", "The d shell of La is wide enough to take in part of the neighbours' states, so its weight in the filled states and at the Fermi level can be too high.", "The f shell of La is empty in the free atom, so its count is mixed in from other states, and its weight in the filled states and at the Fermi level depends much on the projection.", "These states are calculated without spin–orbit coupling, which would split Bi 6p.", "The remaining notes are on the crystal's structure and ground state.", "r²SCAN+rVV10 can give a metal moments that are too large, or that the real one lacks, and can choose the wrong order."], "structure": {"cell": {"a": 9.745, "c": 6.511}, "sites": [["La", "6g", 0.3787, 0, 0.25], ["Mn", "2b", 0, 0, 0], ["Bi", "4d", "1/3", "2/3", 0], ["Bi", "6g", 0.7466, 0, 0.25]], "relaxed_in": "r²SCAN+rVV10", "starting_structure": "a measured one from the Crystallography Open Database"}, "values": {"filled_shells": {"La 5d": {"electrons_per_atom": 2.1, "centre_eV": null, "lower_mark_eV": null, "upper_mark_eV": -0.6}, "La 4f": {"electrons_per_atom": 0.2, "centre_eV": -1.18, "lower_mark_eV": -4.0, "upper_mark_eV": -0.2}, "Mn 3d": {"electrons_per_atom": 5.5, "centre_eV": -3.45, "lower_mark_eV": -4.2, "upper_mark_eV": -1.6}, "Bi 6s": {"electrons_per_atom": 1.7, "centre_eV": -10.7, "lower_mark_eV": -11.5, "upper_mark_eV": -8.3}, "Bi 6p": {"electrons_per_atom": 3.5, "centre_eV": -2.25, "lower_mark_eV": -4.1, "upper_mark_eV": -0.6}}, "states_at_the_fermi_level_per_eV_per_atom": 0.38, "mean_states_per_eV_per_atom_in_ranges_from_the_fermi_level": {"−1.5 to 0 eV": 0.69, "−0.3 to 0 eV": 0.49, "0 to 0.3 eV": 0.44, "0 to 1.5 eV": 0.54}, "shares_at_the_fermi_level_percent": {"Bi 6p": 59, "La 5d": 23, "La 4f": 8, "Mn 3d": 6, "Bi 6s": 2, "the rest": 4}, "states_at_the_fermi_level_per_eV_per_atom_of_its_element": {"La 5d": 0.26, "La 4f": 0.087, "Mn 3d": 0.19, "Bi 6s": 0.013, "Bi 6p": 0.41}}, "ground_state": {"method": "r²SCAN+rVV10", "program": "our DFT code", "energy_above_hull_meV_per_atom": 39, "magnetic_order": "ferromagnetic"}, "notes_on_the_results": {"notes": ["Part of La 5d lies far down, among the s bands, which pull its lower mark down to −8.4 eV, and can pull its centre too, which comes out at −2.37 eV, so neither is given as a value.", "Within 1.5 eV of the Fermi level the density of states, per eV and atom and averaged over about 0.1 eV, is highest (1.26) at the upper end of that range. Within 1.5 eV of the Fermi level it is lowest (0.21) at +0.95 eV."]}, "run_times": {"this_property": ["Our DFT code, r²SCAN+rVV10 single point with density of states, 2 runs (18 atoms, 640-point k-mesh for the density of states, spin-polarised): 92 s (150 k-points) and 1.9 min (392 k-points) on 16 vCPUs (AMD EPYC)."]}}